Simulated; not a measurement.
{"formula": "Ca4In2Al", "space_group": "R-3m", "property": "plasma frequency and Fermi velocity", "method": {"name": "r²SCAN", "program": "The DFT code and BoltzTraP2 26.3.1", "known_error": "In our tests on 28 metals, its plasma frequencies missed the measured ones by 13% in the median and were mostly too high, most of all in the magnets Fe and FeSn, at 1.7 and 2.6 times the measured."}, "notes": ["BoltzTraP2 interpolated the bands from 663 irreducible k-points. The sums over the Fermi surface are at 300 K, without spin–orbit coupling. The plasma frequency is Drude's, unscreened. All electrons are taken to have one mean free path λ, which isn't calculated. Correlations that make electrons heavier are left out."], "values": {"plasma_frequency_eV": 2.8, "rms_fermi_velocity_1e5_m_per_s": 5.34, "resistivity_times_mean_free_path_1e-16_ohm_m2": 33.8, "lowest_plasma_frequency_eV": 2.35, "highest_plasma_frequency_eV": 3.01, "resistivity_times_mean_free_path_along_best_axis_1e-16_ohm_m2": 29.5, "resistivity_times_mean_free_path_along_worst_axis_1e-16_ohm_m2": 47.4}, "structure": {"cell": {"a": 5.337, "c": 26.36}, "sites": [["Ca", "6c", 0, 0, 0.125], ["Ca", "6c", 0, 0, 0.3753], ["In", "6c", 0, 0, 0.2525], ["Al", "3a", 0, 0, 0]], "relaxed_in": "r²SCAN", "starting_structure": "a calculated one from the Alexandria database"}, "ground_state": {"method": "r²SCAN", "program": "dft", "energy_above_hull_meV_per_atom": 89, "magnetic_order": "none"}, "notes_on_the_results": {"notes": ["The plasma frequency is 3.01 eV in the ab plane and 2.35 along c, with a root mean square of 2.80. On their own k-mesh, these sums have 0.33 states per eV and atom at the Fermi level.", "The resistivity times λ is 29.5 × 10⁻¹⁶ Ω m² in the ab plane and 47.4 along c, with a harmonic mean of 33.8."]}, "run_times": {"this_property": ["r²SCAN single point with band energies, 2 runs (7 atoms, 242 k-points): 28 s (bands at 48 k-points) and 40 s (bands at 98 k-points) on 4 vCPUs (Intel Xeon).", "r²SCAN single point with band energies, 5 runs (7 atoms, 242 k-points): from 8 s (bands at 663 k-points) to 23 s (bands at 320 k-points) on 16 vCPUs, summing to 84 s.", "BoltzTraP2, band interpolation and Boltzmann transport, 4 runs (7 atoms, 4 bands): from 3 s (48 irreducible k-points) to 4 s (663 irreducible k-points) on 4 vCPUs (AMD EPYC), summing to 14 s.", "Together these used 28 vCPU-minutes."]}}